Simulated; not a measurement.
{"formula": "Cu2CrBr6", "space_group": "C2/c", "property": "magnetic ground state among collinear orders", "method": {"name": "r²SCAN+U+rVV10 (U = 3 eV on Cu and 1 eV on Cr)", "program": "dft", "known_error": "On oxides and halides with a U in our tests, it told rightly whether a magnet has a net moment or is an antiferromagnet in 158 of 184, missed measured ordered moments by 0.3 μB on average, and gave an order to 10 of 11 that really have none. Its competing phases and elements may have used any of our builds. Put on one zero, their energies agreed within 0.13 meV per atom in nine of ten, but about one magnetic run in fifty ended in another state."}, "notes": ["The moments are spins alone, and a site's is that within a sphere whose radius is about 0.4 of its atom's shortest bond.", "A label such as Br1 counts that element's sites, in the structure's order.", "The polarisation is averaged over about 0.1 eV."], "caution": "Some of these results are doubtful; see the notes after them.", "structure": {"cell": {"a": 12.499, "b": 12.008, "c": 6.338, "beta": 103.01}, "sites": [["Cu", "8f", 0.0765, 0.0957, 0.1383], ["Cr", "4e", 0, 0.4223, 0.25], ["Br", "8f", 0.1164, 0.4292, 0.6268], ["Br", "8f", 0.1164, 0.09, 0.569], ["Br", "8f", 0.1294, 0.2838, 0.1402]], "relaxed_in": "r²SCAN+U+rVV10 (U = 3 eV on Cu and 1 eV on Cr)", "starting_structure": "a calculated one from the Alexandria database"}, "values": {"magnetic_order": "ferrimagnetic", "kind_of_order_is_decided_in_this_method": true, "net_moment_μB_per_formula_unit": 2.0, "magnetisation_T": 0.1, "site_moments_μB": {"Cu": -0.25, "Cr": 2.91, "Br1": -0.06, "Br2": -0.12, "Br3": -0.07}, "spin_polarisation_at_fermi_level_percent": 100, "whole_band_gap_of_the_insulating_spin_eV": 3.16, "list_of_orders": [{"order": "parallel spins on Cr with Cu opposed", "energy_meV_per_magnetic_atom": -26}, {"order": "spins opposed in none of the Cr–Cr pairs at 3.67 Å and all at 7.59 Å", "energy_meV_per_magnetic_atom": -18.2}, {"order": "parallel spins with other moments on Cu", "energy_meV_per_magnetic_atom": -15.4}, {"order": "spins opposed in all of the Cr–Cr pairs at 3.67 Å and all at 7.59 Å", "energy_meV_per_magnetic_atom": -1.2}, {"order": "parallel spins", "energy_meV_per_magnetic_atom": 0}]}, "ground_state": {"method": "r²SCAN+U+rVV10", "program": "dft", "energy_above_hull_meV_per_atom": 62}, "notes_on_the_results": {"notes": ["By their coarse meshes of k-points, the list's energies can be several meV off.", "This is the lowest state found from 24 collinear starts. The list's distances and energies, per Cr, are from rougher runs with fewer k-points, on the structure relaxed from parallel spins. With the two compared states relaxed and with the full k-points, the best other state whose large spins aren't parallel lies 7.2 meV per Cr higher. The list leaves out further states, from −6.9 up.", "The electrons with a U may settle in several states, and this is the lowest that a search found in this cell.", "It is a half-metal, with its gap in the minority spin.", "The crystal comes out as a metal with its U, which suits insulators: a U favours moments, and an order of charges or orbitals that would open a gap can be missed."]}}